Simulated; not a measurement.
{"formula": "HfZrTiNiPd3As4", "space_group": "Pm", "property": "Bader charges", "method": {"name": "r²SCAN, with Bader's analysis of the density", "program": "our DFT code", "known_error": "In our tests on over 100 crystals, our DFT code's and VASP's mean charges of an element differed by 0.01 e in the median, and by about 0.3 e at most, in perchlorates, where our DFT code's match a calculation with all the electrons."}, "notes": ["Sites are numbered by element in the order of the structure's list, and are given only where an element's atoms differ by 0.05 e or more.", "A Bader charge is not an oxidation state: in a salt it's usually smaller, and in an alloy it also counts how the atoms share the space.", "Our own script averages the atoms' charges, and gives any maximum of the density on a bond between two like atoms of a non-metal or metalloid to those atoms.", "Electrons between the atoms, as in an electride, count as an atom's unless the density has a maximum there.", "The values leave out spin–orbit coupling."], "structure": {"cell": {"a": 6.468, "b": 3.841, "c": 7.567, "beta": 90.19}, "sites": [["Hf", "1a", 0, 0, 0], ["Zr", "1b", 0.0823, 0.5, 0.3827], ["Ti", "1b", 0.5795, 0.5, 0.5064], ["Ni", "1a", 0.9123, 0, 0.6357], ["Pd", "1a", 0.3988, 0, 0.251], ["Pd", "1b", 0.1726, 0.5, 0.7516], ["Pd", "1b", 0.6954, 0.5, 0.1156], ["As", "1a", 0.3144, 0, 0.5762], ["As", "1a", 0.7899, 0, 0.3353], ["As", "1b", 0.2938, 0.5, 0.062], ["As", "1b", 0.7726, 0.5, 0.7922]], "relaxed_in": "r²SCAN", "starting_structure": "a calculated one from the Open Quantum Materials Database"}, "values": {"mean_charges_e": {"Hf": 1.79, "Zr": 1.64, "Ti": 1.44, "Ni": -0.16, "Pd": -0.48, "As": -0.82}, "charges_of_unlike_sites_e": {"Pd1": -0.5, "Pd2": -0.48, "Pd3": -0.45, "As1": -0.81, "As2": -1.1, "As3": -0.74, "As4": -0.64}, "mean_basin_volumes_Å3": {"Hf": 13.7, "Zr": 13.5, "Ti": 10.7, "Ni": 12.8, "Pd": 18.2, "As": 20.7}}, "ground_state": {"method": "r²SCAN", "program": "our DFT code", "energy_above_hull_meV_per_atom": 17, "magnetic_order": "none"}, "run_times": {"this_property": ["Our DFT code, r²SCAN single point with Bader charges (11 atoms, 480 k-points): 39 s on 16 vCPUs (AMD EPYC)."]}}